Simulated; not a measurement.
{"formula": "ScTi2Ni9", "space_group": "P4/mmm", "property": "optical response and colour of a metal", "method": {"name": "r²SCAN", "program": "dft", "known_error": "In our tests on 21 metals, its reflectance near 633 nm missed the measured one by 4 percentage points in the median, but by 19 to 28 in copper, TiN and AuAl₂, and in an earlier test by 38 in VN."}, "notes": ["The spectrum is that of independent particles, without local fields or spin–orbit coupling. The free electrons' damping isn't calculated, but taken as 0.1 eV. The transitions between bands are smeared by 0.1 eV, and their lifetimes, which would smooth peaks and dips, are left out.", "A reflectance is a flat surface's at normal incidence, and the colour is that of its mirror reflection in daylight. They and ε are means over polarisations. The film is free-standing and has that mean ε, and the sunlight is AM1.5G. The sphere is far smaller than the wavelength, and a value for a range is a mean over photon energy.", "The lowest plasmon is taken as the first energy at which ε₁ rises through zero with an ε₂ under 2, or under 5 if that zero is sharp. The strongest peak of energy loss can lie far higher. Over 8 eV ε₁ often grazes zero, so the plasmon can be many eV wide, and another zero could have counted. Its energy hasn't been tested against measurement."], "structure": {"cell": {"a": 3.602, "c": 10.812}, "sites": [["Sc", "1a", 0, 0, 0], ["Ti", "2g", 0, 0, 0.3347], ["Ni", "1c", 0.5, 0.5, 0], ["Ni", "2e", 0, 0.5, 0.5], ["Ni", "2h", 0.5, 0.5, 0.3376], ["Ni", "4i", 0, 0.5, 0.1755]], "relaxed_in": "r²SCAN", "starting_structure": "a calculated one from the Alexandria database"}, "values": {"unscreened_plasma_energy_of_free_electrons_eV": 3.04, "polarisation_of_plasmon_and_onset": "none, as they are those of the mean ε", "lowest_plasmon_eV": 11.03, "interband_onset_eV": null, "reflectance_percent": {"450 nm": 65, "550 nm": 65, "633 nm": 67, "650 nm": 67}, "permittivity_at_633_nm": {"ε1": 1.2, "ε2": 51}, "interband_ε2": {"0.5 eV": 7.5, "0.75 eV": 14, "1 eV": 23, "1.25 eV": 39, "1.5 eV": 43, "2 eV": 48, "3 eV": 23, "5 eV": 7.4}, "colour_CIELAB": {"L*": 85, "a*": 2, "b*": 0, "C*": 2}, "sunlight_absorbed_by_an_opaque_piece_percent": 38, "daylight_through_a_10_nm_film_percent": 10, "width_of_hyperbolic_range_eV": 0.0, "absorption_of_a_small_sphere_in_water_um2_per_um3": {"400 to 700 nm": 7.9, "700 to 1350 nm": 1.8}, "mean_interband_ε2_from_800_to_2500_nm": 27}, "ground_state": {"method": "r²SCAN", "program": "dft", "energy_above_hull_meV_per_atom": 8, "magnetic_order": "none"}, "notes_on_the_results": {"notes": ["The free electrons' plasma energy is 3.04 eV (3.1 across c and 3.0 along c). The mean ε₁ first rises through zero at 0.46 eV, but with an ε₂ of 17 that is too damped to count as a plasmon. The lowest zero that is sharp, or has little loss, is the plasmon at 11.03 eV.", "Up to 8 eV, the mean ε₂ of the transitions between bands has a local peak of 56 at 1.8 eV. It is already over 1 at 0.3 eV, the lowest energy that is looked at, so no onset is given. A clear window, in which it stays under 1 just above the plasmon, is looked for only where the plasmon lies under 5 eV.", "At 633 nm, by axis, ε is −0.97 + 52i across c and 5.6 + 48i along c. Depending on the polarisation, it reflects 68% across c and 65% along c, a contrast of 3 points.", "The absorption of a small sphere of it in water has no strong, clear peak between 0.5 and 5 eV, but rises to 64 μm² per μm³ by 5 eV. The sphere's plasmon needs ε₁ near −3.5 and a small ε₂.", "From 1.95 eV to 2.05 eV, ε₁ is negative for one polarisation and positive for another, and that is the widest of several such stretches. But to count as hyperbolic it has to be larger in size than ε₂ in both, and no such range is 0.05 eV wide. Within that stretch it comes nearest at 2.00 eV, where ε is −3.3 + 48i across c and 3.4 + 47i along c."]}, "run_times": {"this_property": ["r²SCAN single point with independent-particle optics (12 atoms, 432 k-points, 205 bands, k·p interpolation between the k-points): 4.0 min on 4 vCPUs (AMD EPYC)."]}}